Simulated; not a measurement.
{"formula": "AgCuO2", "space_group": "P2_1/c", "property": "elastic stiffness", "method": {"name": "r²SCAN, from the stresses under strains of about 2% with the atoms relaxed, at 0 K", "program": "dft", "known_error": "In our tests of r²SCAN on semiconductors and insulators without moments, the bulk modulus was typically 6% from the measured one (167 crystals), and the shear modulus 4%, mostly too high (57). The strained cells have tetrahedra with Blöchl's correction."}, "notes": ["The constants are the independent ones, in Voigt's notation, with x along a and y in the plane of a and b.", "The first three moduli are a polycrystal's, as Hill's means of Reuss's and Voigt's bounds, and they give the sound speeds and the Debye temperature. The hydrostatic bulk modulus is a single crystal's, in the limit of zero pressure. The minimum conductivity is Cahill's estimate of what vibrations alone would carry in the same solid fully disordered, at high temperature, and isn't the crystal's.", "An elastically stable crystal can still have unstable vibrations.", "The remaining notes are on the crystal's structure and ground state.", "A real form can lie above another if it is made at high pressure or temperature. DFT can also misrank two forms, as r²SCAN puts rutile above anatase, and hcp Co above bcc.", "r²SCAN binds monovalent Cu in oxides too weakly against divalent Cu and the metal, by about 0.1 eV for each Cu atom in our test against measurement. So it makes Cu₂O unstable against CuO and Cu, though the real one is stable."], "caution": "Some of these results are doubtful; see the notes after them.", "structure": {"cell": {"a": 5.833, "b": 3.278, "c": 5.1, "beta": 108.34}, "sites": [["Ag", "2a", 0, 0, 0], ["Cu", "2d", 0.5, 0, 0.5], ["O", "4e", 0.3172, 0.1624, 0.7207]], "relaxed_in": "r²SCAN", "starting_structure": "a calculated one from the Alexandria database"}, "values": {"bulk_modulus_GPa": 101, "shear_modulus_GPa": 32.4, "young_modulus_GPa": 87.9, "poisson_ratio": 0.35, "elastically_stable": true, "elastic_constants_GPa": {"C11": 160, "C12": 96.5, "C13": 78.0, "C22": 109, "C23": 64.9, "C33": 195, "C44": 30.8, "C55": 46.7, "C66": 45.0, "C15": 28.1, "C25": 8.5, "C35": -37.0, "C46": -13.5}, "density_g_per_cm3": 7.3, "hydrostatic_bulk_modulus_GPa": 97.2, "bulk_modulus_bounds_GPa": [97.2, 105], "shear_modulus_bounds_GPa": [25.4, 39.4], "universal_anisotropy_index": 2.8, "bulk_over_shear_modulus": 3.11, "young_moduli_along_x_y_z_GPa": [51.9, 48.1, 94.3], "linear_compressibilities_along_x_y_z_per_TPa": [0.71, 7.0, 2.57], "longitudinal_sound_speed_km_per_s": 4.44, "transverse_sound_speed_km_per_s": 2.11, "mean_sound_speed_km_per_s": 2.37, "debye_temperature_K": 312, "minimum_lattice_thermal_conductivity_W_per_m_K": 0.94}, "measured": ["Measured on CuAgO2 (C2/m): bulk modulus 118.2 GPa (high-pressure X-ray powder diffraction to 36 GPa)."], "ground_state": {"method": "r²SCAN", "program": "dft", "energy_above_hull_meV_per_atom": 25, "magnetic_order": "none"}, "notes_on_the_results": {"notes": ["The crystal is so anisotropic that its polycrystal's shear modulus, and what follows from that, is only a rough guide.", "The remaining notes are on the crystal's structure and ground state.", "The crystal lies 25 meV per atom above another structure of this formula, in space group P6_3/mmc.", "In r²SCAN, a gap as narrow as this crystal's is often half the real one, or less."]}, "run_times": {"this_property": ["r²SCAN relaxation in a fixed cell for the elastic constants, 8 runs (8 atoms, 3,276 k-points): from 24 s (4 steps) to 99 s (6 steps) on 16 vCPUs, summing to 7.4 min."]}}